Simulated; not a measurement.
{"formula": "Li4CeY3Se8", "space_group": "R-3m", "property": "electric field gradients and quadrupole couplings", "method": {"name": "r²SCAN", "program": "dft", "known_error": "In our tests on 74 crystals, none a known magnet or with a U, 83 quadrupole couplings lay typically 10% from the measured ones, but small ones can be far off, and in four salts with nearly degenerate d orbitals Fe's Mössbauer splittings were mostly 1.6 to 3 times too large."}, "notes": ["The gradients are for atoms at rest. Vzz is the tensor's principal value of largest size. A coupling is the size of eQVzz/h, for the isotope's tabulated quadrupole moment Q (Stone, IAEA, INDC(NDS)-0833, 2021). A site's number counts its element's sites in the structure's order.", "Spin–orbit coupling is left out, which can move the gradients at and beside Ce. In our tests it moved some heavy elements' by next to nothing, and Bi's in Bi₂Se₃ by over half.", "The gradients are those of the magnetic state, whose order, uneven filling of the orbitals or slight distortion can give a site a gradient or an asymmetry that the structure's symmetry forbids. Where it makes a site's atoms differ, the largest is given. An NQR line leaves out the hyperfine field of that order, which would split it.", "The remaining notes are on the crystal's structure and ground state.", "r²SCAN leaves the 4f electron of trivalent Ce at the Fermi level, which can make an insulator a metal. A partly filled 4f shell has several states in r²SCAN, and a calculation can end in one that is up to 0.1 eV per atom above the lowest.", "Beside the open 4f shell of trivalent Ce, Eu or Yb, the gap in r²SCAN usually opens at the 4f levels, and was 4 to 8 times too narrow in our tests on five oxides.", "r²SCAN can choose the wrong magnetic order, or give one to a crystal that really has none."], "caution": "The crystal's structure or ground state is in some doubt; see the notes after the results.", "structure": {"cell": {"a": 8.22, "c": 19.497}, "sites": [["Li", "3a", 0, 0, 0], ["Li", "9e", 0.5, 0, 0], ["Ce", "3b", 0, 0, 0.5], ["Y", "9d", 0.5, 0, 0.5], ["Se", "6c", 0, 0, 0.2502], ["Se", "18h", 0.1624, 0.8376, 0.082]], "relaxed_in": "r²SCAN", "starting_structure": "a calculated one from the Alexandria database"}, "values": {"sites": {"Li1": {"Vzz_1e21_V_per_m2": 0.009, "asymmetry": 0.0, "Vzz_axis": "along c", "isotope": "7Li", "quadrupole_coupling_size_MHz": 0.009, "highest_NQR_line_MHz": 0.0045}, "Li2": {"Vzz_1e21_V_per_m2": 0.016, "asymmetry": 0.14, "Vzz_axis": "at 69° to its shortest bond (to Se)", "isotope": "7Li", "quadrupole_coupling_size_MHz": 0.015, "highest_NQR_line_MHz": 0.008}, "Ce": {"Vzz_1e21_V_per_m2": null}, "Y": {"Vzz_1e21_V_per_m2": 0.82, "asymmetry": 0.37}, "Se1": {"Vzz_1e21_V_per_m2": -1.09, "asymmetry": 0.0}, "Se2": {"Vzz_1e21_V_per_m2": -3.07, "asymmetry": 0.34}}}, "ground_state": {"method": "r²SCAN", "program": "dft", "energy_above_hull_meV_per_atom": 4, "magnetic_order": "antiferromagnetic", "kind_of_order_is_decided_in_this_method": false}, "notes_on_the_results": {"notes": ["In 10²¹ V/m², Vzz comes out as +2.19 (asymmetry 0.00) at Ce. That isn't given as a value, since the f shell may be partly filled, and this calculation can't be relied on for which of its orbitals are filled.", "The remaining notes are on the crystal's structure and ground state.", "The magnetic order is undecided, since the states that were compared may fill their orbitals differently."]}, "run_times": {"this_property": ["r²SCAN single point with electric field gradients (32 atoms, 64 k-points, spin-polarised): 1.7 min on 16 vCPUs (AMD EPYC)."]}}